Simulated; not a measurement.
{"formula": "Eu2Zn2As3", "space_group": "C2/m", "property": "Bader charges", "method": {"name": "r²SCAN, with Bader's analysis of the density", "program": "our DFT code", "known_error": "In our tests on over 100 crystals, our DFT code's and VASP's mean charges of an element differed by 0.01 e in the median, and by about 0.3 e at most, in perchlorates, where our DFT code's match a calculation with all the electrons."}, "notes": ["Sites are numbered by element in the order of the structure's list, and are given only where an element's atoms differ by 0.05 e or more.", "A Bader charge is not an oxidation state: in a salt it's usually smaller, and in an alloy it also counts how the atoms share the space.", "Our own script averages the atoms' charges, and gives any maximum of the density on a bond between two like atoms of a non-metal or metalloid to those atoms.", "Electrons between the atoms, as in an electride, count as an atom's unless the density has a maximum there.", "The remaining notes are on the crystal's structure and ground state.", "r²SCAN can make the volume of a compound of divalent Eu 5% too small.", "r²SCAN can choose the wrong magnetic order in a metal."], "caution": "The crystal's structure or ground state is in some doubt; see the notes after the results.", "values": {"mean_charges_e": {"Eu": 1.37, "Zn": 0.47, "As": -1.22}, "charges_of_unlike_sites_e": {"Zn1": 0.5, "Zn2": 0.43, "As1": -1.22, "As2": -1.28, "As3": -1.17}, "mean_basin_volumes_Å3": {"Eu": 20.2, "Zn": 15.3, "As": 29.4}}, "structure": {"cell": {"a": 15.82, "b": 4.223, "c": 11.816, "beta": 126.1}, "sites": [["Eu", "4i", 0.1037, 0, 0.4488], ["Eu", "4i", 0.233, 0, 0.836], ["Zn", "4i", 0.0901, 0, 0.1547], ["Zn", "4i", 0.4571, 0, 0.1845], ["As", "4i", 0.1122, 0, 0.961], ["As", "4i", 0.3458, 0, 0.6979], ["As", "4i", 0.4198, 0, 0.3704]], "relaxed_in": "r²SCAN", "starting_structure": "a measured one from the Crystallography Open Database"}, "ground_state": {"method": "r²SCAN", "program": "our DFT code", "energy_above_hull_meV_per_atom": 4, "magnetic_order": "ferromagnetic", "kind_of_order_is_decided_in_this_method": false}, "notes_on_the_results": {"notes": ["The remaining notes are on the crystal's structure and ground state.", "The magnetic order is undecided, since the lowest states are too close to rank with confidence.", "r²SCAN puts europium's filled 4f states too high, which often closes a gap, and then makes its magnetic order unreliable. In that functional the crystal's electrons nearly fill whole bands, so the real one may well be a semiconductor."]}, "run_times": {"this_property": ["Our DFT code, r²SCAN single point with Bader charges (14 atoms, 320 k-points, spin-polarised): 1.8 min on 16 vCPUs (AMD EPYC)."]}}